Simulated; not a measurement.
{"formula": "Nb2P", "space_group": "Pnma", "property": "electric field gradients and quadrupole couplings", "method": {"name": "r²SCAN", "program": "dft", "known_error": "In our tests on 74 crystals, 83 quadrupole couplings of various elements lay typically 10% from the measured ones, and within 25% four times in five, though small ones can be far off."}, "notes": ["The gradients are for atoms at rest. Vzz is the tensor's principal value of largest size. A coupling is the size of eQVzz/h, for the isotope's tabulated quadrupole moment Q (Stone, IAEA, INDC(NDS)-0833, 2021). A site's number counts its element's sites in the structure's order."], "caution": "Some of these results are doubtful; see the notes after them.", "structure": {"cell": {"a": 6.671, "b": 3.457, "c": 8.247}, "sites": [["Nb", "4c", 0.0288, 0.25, 0.1704], ["Nb", "4c", 0.1479, 0.25, 0.5579], ["P", "4c", 0.2635, 0.25, 0.8515]], "relaxed_in": "r²SCAN", "starting_structure": "a calculated one from the Alexandria database"}, "values": {"sites": {"Nb1": {"Vzz_1e21_V_per_m2": -0.77, "asymmetry": 0.21, "Vzz_axis": "at 64° to its shortest bond (to P)", "isotope": "93Nb", "quadrupole_coupling_size_MHz": 5.94, "highest_NQR_line_MHz": 0.987}, "Nb2": {"Vzz_1e21_V_per_m2": -2.49, "asymmetry": 0.7, "Vzz_axis": "at 79° to its shortest bond (to P)", "isotope": "93Nb", "quadrupole_coupling_size_MHz": 19.2, "highest_NQR_line_MHz": 3.07}, "P": {"Vzz_1e21_V_per_m2": 2.89, "asymmetry": 0.06}}}, "ground_state": {"method": "r²SCAN", "program": "dft", "energy_above_hull_meV_per_atom": 56, "magnetic_order": "none"}, "notes_on_the_results": {"notes": ["By Löwdin's projections, Nb1's d orbitals hold 4.37 electrons, and dxy + dx²−y² − (dxz + dyz)/2 − dz² is −0.09, with z along the axis of Vzz; Nb2's d orbitals hold 4.47 electrons, and dxy + dx²−y² − (dxz + dyz)/2 − dz² is −0.07, with z along the axis of Vzz. These counts move charge from anions to cations, so they compare only between sites with like neighbours, and to about 0.03 electron. A positive imbalance makes Vzz more positive, but uneven p orbitals, which aren't counted, often outweigh it.", "At P, a coarser mesh of k-points may change the gradient by up to a quarter, or by 0.04 × 10²¹ V/m² where it is small.", "The remaining notes are on the crystal's structure and ground state.", "The crystal lies 56 meV per atom above another structure of this formula, one from the Materials Project in space group Pmma."]}, "run_times": {"this_property": ["r²SCAN single point with electric field gradients (12 atoms, 980 k-points): 13 s on 16 vCPUs (Intel Xeon).", "r²SCAN single point with electric field gradients (12 atoms, 420 k-points): 27 s on 4 vCPUs (Intel Xeon).", "r²SCAN single point (12 atoms, 420 k-points): 44 s on 4 vCPUs (Intel Xeon).", "Together these used 8.2 vCPU-minutes."]}}